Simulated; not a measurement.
{"formula": "SmCdGa", "space_group": "P-62m", "property": "relaxed structure and formation energy", "method": {"name": "r²SCAN", "program": "our DFT code", "known_error": "On compounds of trivalent lanthanides with 4f in the core in our tests, it missed measured volumes by 1.5% and five formation enthalpies by 0.1 eV per atom on average. Its competing phases and elements may have used one too. Put on one zero, their energies agreed within 0.13 meV per atom in nine of ten, but about one magnetic run in fifty ended in another state."}, "notes": ["A learned potential took the relaxation's first steps, and DFT finished it. No distortion of lower symmetry was looked for, except any that an order of spins or orbitals brings, so the crystal may be unstable against one.", "The hull is built from a list of measured and predicted phases of these elements, in the same method. Most of those were relaxed by a learned potential and then loosely by DFT, which in a few left the potential's cell as it was.", "The states at the Fermi level are averaged over about 0.1 eV.", "A label such as Ga1 counts that element's sites, in the structure's order.", "Sm is calculated as trivalent, with its 4f electrons held in the core, so their moment and levels are left out. Its PAW file is pslibrary's, regenerated with an added f projector that was set by agreement with VASP.", "Holding 4f in the core leaves false steps in formation energy from one lanthanide to the next. The energy above the hull mostly cancels these steps. A frozen 4f shell overstates the lanthanides' contraction. In our r²SCAN tests against measured cells, insulators' volumes were typically 2% too large with Pr or Nd and 1 to 2% too small with Dy to Tm, against 0.5% too large with Y, La or Lu."], "values": {"formation_energy_eV_per_atom": -0.619, "energy_above_hull_meV_per_atom": 0, "band_gap_eV": 0.0, "states_at_fermi_level_per_eV_per_atom": 0.13, "unenhanced_sommerfeld_coefficient_mJ_per_K2_per_mol_of_atoms": 0.29, "density_g_per_cm3": 8.04, "volume_Å3_per_atom": 22.88, "magnetic_order_without_4f_moments": "none", "dimensions_of_bonding": 3, "is_polar": false, "nearest_neighbours_Å": {"Cd–Ga": 2.8, "Sm–Ga": 3.09}, "neighbours": {"Sm": "5 Ga (1 at 3.09 and 4 at 3.12 Å), 6 Cd (2 at 3.28 and 4 at 3.49 Å) and 4 Sm at 3.79 Å", "Cd": "4 Ga (2 at 2.80 and 2 at 2.87 Å), 2 Cd at 3.14 Å and 6 Sm (2 at 3.28 and 4 at 3.49 Å)", "Ga1": "6 Cd at 2.87 Å and 3 Sm at 3.09 Å", "Ga2": "3 Cd at 2.80 Å and 6 Sm at 3.12 Å"}, "lowest_mixture_of_other_formulas": [{"formula": "SmCd2", "space_group": "P6/mmm", "share_of_atoms": 0.5, "formation_energy_eV_per_atom": -0.397, "structure_is_from": "the Materials Project"}, {"formula": "SmGa2", "space_group": "P6/mmm", "share_of_atoms": 0.5, "formation_energy_eV_per_atom": -0.811, "structure_is_from": "the Materials Project"}], "energy_above_that_mixture_meV_per_atom": -15}, "structure": {"cell": {"a": 7.317, "c": 4.44}, "sites": [["Sm", "3f", 0.4217, 0, 0], ["Cd", "3g", 0.7521, 0, 0.5], ["Ga", "1a", 0, 0, 0], ["Ga", "2d", "1/3", "2/3", 0.5]], "relaxed_in": "r²SCAN", "before_relaxation": {"source": "a calculated one from the Materials Project", "space_group": "P-62m", "cell": {"a": 7.327, "c": 4.443}, "sites": [["Sm", "3f", 0.4216, 0, 0], ["Cd", "3g", 0.7519, 0, 0.5], ["Ga", "1a", 0, 0, 0], ["Ga", "2d", "1/3", "2/3", 0.5]]}}, "notes_on_the_results": {"notes": ["The formation energy is relative to rhombohedral Sm, hcp Cd and α-Ga.", "Only estimates put some other structures of this formula higher, so one may still be lower. They rest partly on a stored DFT result in VASP's r²SCAN, shifted by a fit to the scale of our DFT code's r²SCAN, and partly on a structure that a learned potential relaxed, and DFT didn't. The nearest are in space groups P6_3/mmc and P-3m1, and are estimated to lie about 35 and 70 meV per atom higher.", "The relaxed crystal is itself among the listed phases, one from the Materials Project, and the Materials Project or the COD lists a sample in its space group.", "No lower state came from starting with parallel spins.", "It has no gap, as the valence and conduction bands overlap, by at least 0.53 eV."]}, "run_times": {"relaxation_and_ground_state": ["The learned potential PET-OMat, first guess at the structure, which DFT may not use (9 atoms): 8 s on 4 vCPUs (AMD EPYC).", "Our DFT code, r²SCAN single point, 5 runs (9 atoms): from 14 s (200 k-points, light settings) to 26 s (45 k-points, spin-polarised) on 4 vCPUs (AMD EPYC), summing to 1.8 min.", "Our DFT code, r²SCAN relaxation (9 atoms, 225 k-points, 5 steps): 22 s on 4 vCPUs (AMD EPYC).", "Our DFT code, r²SCAN single point with band energies, 2 runs (9 atoms, 243 k-points): 14 s (bands at 116 k-points) and 22 s (bands at 308 k-points) on 16 vCPUs (AMD EPYC).", "Our DFT code, r²SCAN single point with band energies, 2 runs (9 atoms, 243 k-points): 18 s (bands at 8 k-points) and 29 s (bands at 21 k-points) on 4 vCPUs (AMD EPYC).", "Together these used 22 vCPU-minutes."]}}